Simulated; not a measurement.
{"formula": "ZnAuO2", "space_group": "R-3m", "property": "Bader charges", "method": {"name": "r²SCAN, with Bader's analysis of the density", "program": "our DFT code", "known_error": "In our tests on over 100 crystals, our DFT code's and VASP's mean charges of an element differed by 0.01 e in the median, and by about 0.3 e at most, in perchlorates, where our DFT code's match a calculation with all the electrons."}, "notes": ["A Bader charge is not an oxidation state: in a salt it's usually smaller, and in an alloy it also counts how the atoms share the space.", "Our own script averages the atoms' charges, and gives any maximum of the density on a bond between two like atoms of a non-metal or metalloid to those atoms.", "Electrons between the atoms, as in an electride, count as an atom's unless the density has a maximum there.", "The values leave out spin–orbit coupling."], "values": {"mean_charges_e": {"Zn": 1.43, "Au": 0.64, "O": -1.04}, "mean_basin_volumes_Å3": {"Zn": 8.1, "Au": 18.4, "O": 11.0}}, "structure": {"cell": {"a": 3.035, "c": 18.253}, "sites": [["Zn", "3a", 0, 0, 0], ["Au", "3b", 0, 0, 0.5], ["O", "6c", 0, 0, 0.3917]], "relaxed_in": "r²SCAN", "starting_structure": "a calculated one from the Alexandria database"}, "ground_state": {"method": "r²SCAN", "program": "our DFT code", "energy_above_hull_meV_per_atom": 95, "magnetic_order": "none"}, "notes_on_the_results": {"notes": ["The remaining notes are on the crystal's structure and ground state.", "Another structure of this formula, one built by analogy with a form of CdAuO₂, in space group P-1, lies 9 meV per atom below the crystal."]}, "run_times": {"this_property": ["Our DFT code, r²SCAN single point with Bader charges (4 atoms, 5,324 k-points): 29 s on 4 vCPUs (Intel Xeon)."]}}